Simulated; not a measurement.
{"step": "Ru(Me-amd)2(CO)2* → Ru(Me-amd)2(CO)* + CO*", "covered_by": "Al*, 10 in the cell, or 5.9 a nm²", "abbreviations": {"Me-amd": "N,N'-dimethylacetamidinate, C4H9N2"}, "face": "Ru(10-15)", "about": "Part of a network of reactions for the thermal atomic layer deposition of Ru on itself. The slab was cut from the crystal at rev-vdW-DF2's lattice (a = 2.711, c = 4.276 Å), and is 7.2 Å thick, with its lowest 50% of atoms held. It has narrow (0001) terraces, between steps of both close-packed sorts. In rev-vdW-DF2's tests of this slab with Cl, CO and an adatom, a finer k-mesh than the energies' moved an energy of adsorption by up to 0.01 eV (0.6%), a wider cell (where the site was the same) by 0.01 eV (0.6%), and more held layers by 0.13 eV (7.0%), where the percentages are of those energies' mean size.", "method": "Plane-wave PAW DFT in our DFT code. rev-vdW-DF2 made the structures and vibrations, from starts that learned potentials proposed, and r²SCAN+rVV10, optB88-vdW and RPBE are single points on those structures. optB88-vdW is close kin to rev-vdW-DF2, so their agreement shows little. RPBE has no dispersion, so it binds large fragments too weakly, to the slab and to each other. A star marks what is adsorbed. Energies are electronic, with no zero-point energy unless they say so. PET-MAD ran with D3 dispersion. The slab is Ru100, with its lowest 50 atoms held, in a cell of 1.69 nm² by 25 Å, with a dipole correction. Its k-mesh is 2×2 shifted for structures and 2×2 shifted for energies, which are extrapolated from a Gaussian smearing of 0.2 eV. Each energy had a search for lower electronic states. rev-vdW-DF2's also tested for a magnet, and the other methods have spin only where it found one. In a bond or a structure the slab's atoms are marked (s) and the layer's (l), and z is from the slab's highest atom under the layer alone. Atoms count as bonded within 1.22 times the sum of their covalent radii plus 0.1 Å, and hollows of different stacking aren't told apart. Wavenumbers are with the slab held still, so by the reduced mass the stretch of a bond to one of its atoms is too low, by up to about half where that atom is much the lighter. The layer is held still too, so the stretch of a heavy atom's bond to one of its light atoms can be several times too low. The layer serves as the surface. Its atoms stay near their places in the lowest arrangement found in which all touch the slab, and none of the slab's moves by over about 1.8 Å. Each energy is taken against that layer alone. Whatever the equation names is added to the whole layer. Whether such a layer would form, or last at a process's temperature, isn't tested here. Each reactant and product is at its lowest found, in a cell of its own with the whole layer.", "the_layer_alone_in_rev-vdW-DF2": {"copies_by_their_bonds": {"Al to 5 Ru": 10}, "contacts_of_bonding_length_between_copies": {"Al–Al": 10}}, "search": "The learned potential PET-MAD began 18 scans and 40 guesses with the bonds half made, and refined the lowest. DFT tried 2 of its lowest paths, and a lower one may exist. Moves between sites are taken to be faster than the step.", "known_errors": ["Against 15 barriers of small molecules on Ru, Rh, Ir and NiAl, derived from measurements (three are those of functionals that match molecular beams, one of them RPBE), the mean absolute error was 0.41 eV (46% of the mean size) in rev-vdW-DF2, 0.50 (55%) in r²SCAN+rVV10, 0.35 (39%) in optB88-vdW and 0.16 (18%) in RPBE. On average rev-vdW-DF2 put the 7 from the gas 0.56 eV (77%) too low, the 5 splittings on the surface 0.29 eV (31%) too low and the 3 recombinations 0.28 eV (22%) too high. In rev-vdW-DF2, 29 differences between them of over 0.2 eV (0.87 on average) were 58% off, and 86% had the right sign. So rev-vdW-DF2 missed our pass mark (0.2 eV and 25%, with differences under 50% off and 85% right in sign). RPBE met it. Trends between faces are barely tested. No measured case had a halogen, a precursor or a large ligand, or was on Mo or a silicide.", "In all 26 whole reactions that were checked against tabulated enthalpies (of metal halides, carbonyls and RuO₄), all four methods put the way from the gaseous precursor to the film too far uphill, by a mean 1.6 to 1.9 eV a molecule (47% to 57% of the mean size). Their spread doesn't show this error, and how it's shared among the steps is unknown.", "That check is of clean faces. Among spectators only two values were checked, water's binding among O on Ru and CO's barrier to burning among O on Rh (with 0.44 of a layer, against the measured 0.5), and the mean absolute error was 0.18 eV (20% of the mean size) in rev-vdW-DF2, 0.33 (37%) in r²SCAN+rVV10, 0.18 (21%) in optB88-vdW and 0.27 (30%) in RPBE. These are too few for a pass.", "A lower arrangement may exist. A fragment that is no step's reactant has seldom had such a start.", "Of 161 random states and tops on covered faces, a search twice as long from another seed found one lower by over 0.1 eV for 29 (18%), by 1.12 eV at most, and only a higher one for 25. It found one for 1 of the 2 that had none.", "In 14 random cases with no spin in the narrower cells, VASP's r²SCAN+rVV10 gave the saddles' heights over their two ends within 0.008 eV of this program's on average (1.0% of their mean size), and 0.04 eV at worst."], "outcome": "On the lowest proposed path DFT couldn't converge this step's saddle, so the barrier is only an estimate, which may be too high or too low. The top is no stationary point: DFT relaxed it with its reacting coordinates held where PET-MAD's path was highest, and with springs on any other bond within the adsorbate that was about to part. ", "top_above_the_reactants_eV": {"clean": {"rev-vdW-DF2": 0.45, "r²SCAN+rVV10": 0.54, "optB88-vdW": 0.48, "RPBE": 0.49}}, "top_above_the_free_molecule_eV": {"clean": {"rev-vdW-DF2": -5.22, "r²SCAN+rVV10": -5.89, "optB88-vdW": -5.06, "RPBE": -1.39}}, "in_rev-vdW-DF2": {"apart": {"Ru(Me-amd)2(CO)2*": "Ru to 1 Al and 1 Ru; N to 1 Al (×3); N to 1 Ru; C to 1 Ru; O to 1 Al"}, "at_the_top": {"bonds_to_the_slab_Å": {"Ru1–Ru(s)": [2.96, 3.06], "Ru1–Al(l)": [3.15], "N6–Al(l)": [1.95], "N12–Al(l)": [1.94], "N21–Al(l)": [1.94], "N27–Ru(s)": [2.22], "C34–Ru(s)": [1.89]}, "own_bonds_Å": {"Ru1–N6": 2.18, "C2–N6": 1.47, "Ru1–C7": 2.15, "N6–C7": 1.41, "C7–C8": 1.51, "C7–N12": 1.38, "N12–C13": 1.46, "C17–N21": 1.47, "N21–C22": 1.32, "C22–C23": 1.5, "Ru1–N27": 2.18, "C22–N27": 1.4, "N27–C28": 1.48, "Ru1–C32": 1.82, "C32–O33": 1.17, "C34–O35": 1.19}, "bader_charge_e": -1.87, "bader_charges_e": {"Ru1": 0.63, "C2": 0.32, "N6": -1.27, "C7": 0.7, "C8": 0.03, "N12": -1.3, "C13": 0.32, "C17": 0.31, "N21": -1.38, "C22": 0.93, "C23": 0.02, "N27": -1.02, "C28": 0.27, "C32": 0.84, "O33": -1.14, "C34": 0.69, "O35": -1.15}, "work_function_eV": {"the_layer_alone": 4.55, "with_it": 3.6}}}, "notes": ["Ru(Me-amd)2(CO)2* is bound differently on the clean face (Ru to 2 Ru; N to 1 Ru (×3); C to 1 Ru (×3); N to 2 Ru; O to 1 Ru), so the two faces' values are of unlike states.", "Past the top further bonds part, to give Ru(Me-amd)(CO)* + Me-amd* + CO*, so the path doesn't end at the equation's products.", "The two faces' tops are bound in unlike ways, so their difference includes a change of path."], "doubts": ["Some of these results are doubtful; see the notes after them."], "notes_on_the_results": {"doubts": ["In rev-vdW-DF2 1 of 4 starts of Ru(Me-amd)2(CO)2* on the clean face didn't stay as they were. The lowest of those became Ru(Me-amd)(CO)2* + Me-amd*, 0.19 eV below the given state, which may be short-lived."]}, "run_times": ["a search for a fragment's layers with the learned potential PET-MAD (135 atoms): 1,962 s on 16 vCPUs (AMD EPYC).", "anneals by molecular dynamics, and relaxations with a learned potential, and not DFT (110 atoms): 121 s on one shared H100.", "relaxations with a learned potential, and not DFT (110 atoms): 2 s on one shared H100.", "rev-vdW-DF2 relaxation of a slab in our DFT code, 2 runs (110 atoms): 91 to 99 s each on 16 vCPUs (AMD EPYC).", "rev-vdW-DF2 single point on a slab in our DFT code, with a search for lower electronic states, 4 runs (110 to 145 atoms): 51 to 798 s each on 16 vCPUs (AMD EPYC, Intel Xeon).", "a search for a fragment's poses with the learned potential PET-MAD (145 atoms): 4,060 s on 16 vCPUs (Intel Xeon).", "a search for a step's saddles with the learned potential PET-MAD (145 atoms): 2,619 s on 16 vCPUs (AMD EPYC).", "rev-vdW-DF2 search for a saddle and its ends in our DFT code, with the learned potential PET-MAD choosing the steps (145 atoms): 13,951 s on 16 vCPUs (Intel Xeon).", "r²SCAN+rVV10 single point on a slab in our DFT code, with a search for lower electronic states, 2 runs (110 to 145 atoms): 264 to 810 s each on 16 vCPUs (AMD EPYC, Intel Xeon).", "optB88-vdW single point on a slab in our DFT code, with a search for lower electronic states, 2 runs (110 to 145 atoms): 93 to 191 s each on 16 vCPUs (AMD EPYC, Intel Xeon).", "RPBE single point on a slab in our DFT code, with a search for lower electronic states, 2 runs (110 to 145 atoms): 54 to 225 s each on 16 vCPUs (AMD EPYC, Intel Xeon).", "rev-vdW-DF2 force constants of an adsorbate by finite differences in our DFT code, 6 runs (145 atoms): 1,461 to 4,885 s each on 16 vCPUs (AMD EPYC, Intel Xeon)."]}